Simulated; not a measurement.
{"formula": "Rb4AuI2Br", "space_group": "P2/m", "property": "Bader charges", "method": {"name": "r²SCAN+rVV10, with Bader's analysis of the density", "program": "our DFT code", "known_error": "In our tests on over 100 crystals, our DFT code's and VASP's mean charges of an element differed by 0.01 e in the median, and by about 0.3 e at most, in perchlorates, where our DFT code's match a calculation with all the electrons."}, "notes": ["A Bader charge is not an oxidation state: in a salt it's usually smaller, and in an alloy it also counts how the atoms share the space.", "Our own script averages the atoms' charges, and gives any maximum of the density on a bond between two like atoms of a non-metal or metalloid to those atoms.", "The values leave out spin–orbit coupling.", "The remaining notes are on the crystal's structure and ground state.", "In our tests on compounds of Rh, Ir, Pd, Pt or Au with oxygen or a halogen, the gap in r²SCAN+rVV10 was typically 30 to 50% narrower than HSE06's, which may itself be too wide.", "With spin–orbit coupling a gap in r²SCAN+rVV10 is usually too narrow, so it needn't be nearer the real one than the gap without."], "values": {"mean_charges_e": {"Rb": 0.82, "Au": -0.8, "I": -0.81, "Br": -0.84}, "mean_basin_volumes_Å3": {"Rb": 30.1, "Au": 54.1, "I": 62.8, "Br": 50.2}}, "structure": {"cell": {"a": 8.683, "b": 5.002, "c": 8.655, "beta": 109.45}, "sites": [["Rb", "2m", 0.2569, 0, 0.7673], ["Rb", "2n", 0.2459, 0.5, 0.2337], ["Au", "1a", 0, 0, 0], ["I", "1f", 0, 0.5, 0.5], ["I", "1g", 0.5, 0, 0.5], ["Br", "1e", 0.5, 0.5, 0]], "relaxed_in": "r²SCAN+rVV10", "starting_structure": "a calculated one from the Alexandria database"}, "ground_state": {"method": "r²SCAN+rVV10", "program": "our DFT code", "energy_above_hull_meV_per_atom": 35, "magnetic_order": "none"}, "run_times": {"this_property": ["Our DFT code, r²SCAN+rVV10 single point with Bader charges (8 atoms, 120 k-points): 29 s on 4 vCPUs (AMD EPYC)."]}}